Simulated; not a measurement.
{"formula": "CsSb2", "space_group": "C2/m", "property": "relaxed structure and formation energy", "method": {"name": "r²SCAN+rVV10", "program": "dft"}, "notes": ["A learned potential took the relaxation's first steps, and DFT finished it. No distortion of lower symmetry was looked for, except any that an order of spins or orbitals brings, so the crystal may be unstable against one.", "The values with spin–orbit coupling rest on a further run, with no atom moved. All the others leave it out.", "The hull is built from a list of measured and predicted phases of these elements, in the same method. Most of those were relaxed by a learned potential and then loosely by DFT, which in a few left the potential's cell as it was.", "A label such as Sb1 counts that element's sites, in the structure's order.", "The formation energy is relative to bcc Cs and rhombohedral Sb.", "Without spin–orbit coupling, a narrow gap in r²SCAN+rVV10 of a compound of Sb, Te, Hg or Tl can be too wide as well as too narrow."], "values": {"formation_energy_eV_per_atom": -0.45, "energy_above_hull_meV_per_atom": 0, "cohesive_energy_eV_per_atom": 2.57, "band_gap_eV": 0.84, "gap_is_direct": false, "least_direct_gap_eV": 0.95, "density_g_per_cm3": 4.84, "volume_Å3_per_atom": 43.01, "magnetic_order": "none", "formation_energy_with_spin_orbit_eV_per_atom": -0.452, "band_gap_with_spin_orbit_eV": 0.8, "least_direct_gap_with_spin_orbit_eV": 0.91, "dimensions_of_bonding": 3, "is_polar": false, "nearest_neighbours_Å": {"Sb–Sb": 2.83, "Cs–Sb": 3.93}, "neighbours": {"Cs": "8 Sb at 3.93 to 4.05 Å and 2 Cs at 4.18 Å [1 more Sb at 4.50 Å]", "Sb1": "3 Sb (2 at 2.83 and 1 at 2.86 Å) and 3 Cs (1 at 4.01 and 2 at 4.05 Å) [1 more Cs at 4.50 Å]", "Sb2": "2 Sb at 2.83 Å (95° apart) and 5 Cs (2 at 3.93, 2 at 3.95 and 1 at 3.97 Å)"}, "lowest_mixture_of_other_formulas": [{"formula": "Cs5Sb8", "space_group": "P2_1/c", "share_of_atoms": 0.867, "formation_energy_eV_per_atom": -0.5, "structure_is_from": "the Materials Project"}, {"formula": "Sb", "share_of_atoms": 0.133}], "energy_above_that_mixture_meV_per_atom": -17}, "structure": {"cell": {"a": 14.588, "b": 4.182, "c": 8.795, "beta": 105.86}, "sites": [["Cs", "4i", 0.1655, 0, 0.2022], ["Sb", "4i", 0.0924, 0, 0.61], ["Sb", "4i", 0.4352, 0, 0.1895]], "relaxed_in": "r²SCAN+rVV10", "before_relaxation": {"source": "a calculated one from the Alexandria database", "space_group": "C2/m", "cell": {"a": 14.847, "b": 4.265, "c": 8.952, "beta": 105.11}, "sites": [["Cs", "4i", 0.1662, 0, 0.199], ["Sb", "4i", 0.091, 0, 0.6093], ["Sb", "4i", 0.4382, 0, 0.1927]]}}, "notes_on_the_results": {"notes": ["Learned potentials relaxed some other structures of this formula and put them higher, and DFT didn't calculate them. The nearest is in space group Fd-3m, and is estimated to lie about 105 meV per atom higher.", "The relaxed crystal is itself among the listed phases, one built by analogy with a form of RbSb₂.", "No moments survive from a start with parallel spins.", "The band gap is indirect, from the zone-boundary point k = (1, 0, 0) to the zone-boundary point k = (0, 0, 0.5). The least direct gap lies at the zone-boundary point k = (1, 0, 0). Here k is in the reciprocal axes of the conventional cell."], "on_the_method": {"known_error": "On compounds with a large volume per atom in our tests, it missed measured formation enthalpies by 0.06 eV per atom and volumes by 1.7% on average. Its competing phases and elements may have used any of our builds. Put on one zero, their energies agreed within 0.13 meV per atom in nine of ten, but about one magnetic run in fifty ended in another state."}}, "run_times": {"relaxation_and_ground_state": ["The learned potential PET-MAD, first guess at the structure, which DFT may not use (6 atoms): 11 s on 4 vCPUs (AMD EPYC).", "r²SCAN+rVV10 single point, 2 runs (6 atoms): 14 s (60 k-points) and 17 s (36 k-points, spin-polarised) on 4 vCPUs (Intel Xeon).", "r²SCAN+rVV10 relaxation, 2 runs (6 atoms): 5 s (144 k-points, 3 steps) and 6 s (80 k-points, 7 steps) on 16 vCPUs (AMD EPYC).", "r²SCAN+rVV10 single point with band energies (6 atoms, 108 k-points, bands at 139 k-points): 9 s on 16 vCPUs (Intel Xeon).", "r²SCAN+rVV10 single point with band energies (6 atoms, 108 k-points, bands at 40 k-points): 27 s on 4 vCPUs (Intel Xeon).", "r²SCAN+rVV10+SOC single point with band energies (6 atoms, 60 k-points, bands at 11 k-points): 7 s on 16 vCPUs (AMD EPYC).", "Together these used 12 vCPU-minutes."]}}